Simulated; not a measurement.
{"material": "amorphous Y₀.₈Ti₀.₂O₁.₁₆N₀.₂₉ on GaN", "family": "amorphous insulators on GaN and silicon carbide", "design": {"channel": "GaN", "host": "Y", "guest": "Ti", "share": 0.2, "nitrogen": 0.2}, "what": "one periodic stack of amorphous Y₀.₈Ti₀.₂O₁.₁₆N₀.₂₉ and GaN(0001), with two interfaces", "formula": "Ga120Ti9Y35H18N135O57", "method": "Quenched from the melt with the learned potential PET-MAD, and partly relaxed in r²SCAN with the channel's inner planes held. The barriers use this stack's line-up, HSE06 edges for the channel, and dielectric-dependent PBE0 edges for the vibrating glass. The channel is two mirrored halves, whose backs are capped with hydrogen and face each other across a gap.", "check_against_measurements": {"summary": "Barriers for holes were compared with 18 photoemission values from three groups, mostly of simple oxides on GaN. A change of insulator within one group's values was 0.63 eV off, against 1.03 eV for predicting no change, but among the metal oxides alone it was hardly better than predicting no change. Barriers for electrons failed the same check (1.6 eV off, no better than no change), and oxynitrides, the interface's own dipole and the other properties are unchecked.", "properties": {"barrier for holes": {"bar": "missed, with an error in a change of 0.63 eV, where 0.5 was allowed and predicting no change gives 1.03", "least_change_taken_as_resolved": "0.65 eV"}}, "failed": {"barrier for electrons": "an error in a change of 1.63 eV, against a bar of 0.50 and 1.60 for predicting no change"}}, "known_limit": "Against 12 measured cases on GaN and SiC, ten of this method's conduction edges were within about 0.8 eV, as often high as low. MgO's was about 3 eV too low, and that of an oxide of Al and Ti 1.5 eV too high. So a change in the barrier for electrons between insulators was no better than predicting none.", "caveats": ["By our own rule, a cell is partly crystallised if its cations' strongest Bragg peak is over half a perfect crystal's. Glassy ones have 0.15 to 0.4 of it, and some lie between.", "The hybrid's gaps of these glasses can miss those of real films by about 2 eV either way. Silica's is 9.9 eV against a measured 8.9 (Afanas'ev and Stesmans, 2000), and MgO's barriers on GaN are 2.3 eV for holes and 0.1 for electrons, against a measured 1.2 and 2.8 (Supardan and colleagues, 2019)."], "quench_ps": 13.8, "partly_crystallised": false, "strongest_bragg_peak_of_the_cations": 0.265, "barriers_ev": {"electrons": 1.955, "holes": -0.719}, "r2scan_gap_at_one_k_point_ev": 0.317, "largest_force_left_ev_angstrom": 0.088, "structure_from_learned_potential": {"lattice_angstrom": [[9.567, 5.524, 0.0], [-9.567, 5.524, 0.0], [0.0, 0.0, 47.985]], "sites_fractional": [["Ga", 0.0019, 0.5006, 0.5768], ["Ga", 0.1626, 0.827, 0.5866], ["Ga", 0.0009, 0.993, 0.5874], ["Ga", 0.1634, 0.3302, 0.5849], ["Ga", 0.345, 0.6704, 0.5898], ["Ga", 0.3241, 0.1546, 0.5848], ["Ga", 0.4946, 0.4953, 0.5866], ["Ga", 0.6659, 0.8299, 0.5786], ["Ga", 0.5019, 0.0064, 0.5853], ["Ga", 0.6672, 0.3362, 0.5862], ["Ga", 0.8274, 0.6741, 0.5845], ["Ga", 0.829, 0.1641, 0.5851], ["N", 0.1739, 0.6654, 0.5724], ["N", 0.3302, 0.9927, 0.5713], ["N", 0.1628, 0.1639, 0.5717], ["N", 0.3307, 0.4989, 0.5727], ["N", 0.5016, 0.8381, 0.5716], ["N", 0.4958, 0.3285, 0.5732], ["N", 0.6546, 0.6586, 0.5694], ["N", 0.8352, 0.999, 0.5723], ["N", 0.6683, 0.1712, 0.5714], ["N", 0.8335, 0.5035, 0.5721], ["N", 0.0005, 0.8317, 0.5706], ["N", 0.9959, 0.3293, 0.571], ["Ga", 0.1707, 0.6697, 0.5306], ["Ga", 0.3328, 0.9991, 0.5308], ["Ga", 0.1663, 0.1659, 0.531], ["Ga", 0.3336, 0.5007, 0.5317], ["Ga", 0.4984, 0.8337, 0.5304], ["Ga", 0.4989, 0.3327, 0.5315], ["Ga", 0.6648, 0.6643, 0.5293], ["Ga", 0.8356, 0.0009, 0.5304], ["Ga", 0.6665, 0.1672, 0.5308], ["Ga", 0.8313, 0.5004, 0.5301], ["Ga", 0.0009, 0.8339, 0.5308], ["Ga", 1.0, 0.3311, 0.5297], ["N", 0.0, 0.5, 0.5173], ["N", 0.1667, 0.8333, 0.5173], ["N", 0.0, 0.0, 0.5173], ["N", 0.1667, 0.3333, 0.5173], ["N", 0.3333, 0.6667, 0.5173], ["N", 0.3333, 0.1667, 0.5173], ["N", 0.5, 0.5, 0.5173], ["N", 0.6667, 0.8333, 0.5173], ["N", 0.5, 0.0, 0.5173], ["N", 0.6667, 0.3333, 0.5173], ["N", 0.8333, 0.6667, 0.5173], ["N", 0.8333, 0.1667, 0.5173], ["Ga", 0.0, 0.5, 0.4765], ["Ga", 0.1667, 0.8333, 0.4765], ["Ga", 0.0, 0.0, 0.4765], ["Ga", 0.1667, 0.3333, 0.4765], ["Ga", 0.3333, 0.6667, 0.4765], ["Ga", 0.3333, 0.1667, 0.4765], ["Ga", 0.5, 0.5, 0.4765], ["Ga", 0.6667, 0.8333, 0.4765], ["Ga", 0.5, 0.0, 0.4765], ["Ga", 0.6667, 0.3333, 0.4765], ["Ga", 0.8333, 0.6667, 0.4765], ["Ga", 0.8333, 0.1667, 0.4765], ["N", 0.1667, 0.6667, 0.4631], ["N", 0.3333, 1.0, 0.4631], ["N", 0.1667, 0.1667, 0.4631], ["N", 0.3333, 0.5, 0.4631], ["N", 0.5, 0.8333, 0.4631], ["N", 0.5, 0.3333, 0.4631], ["N", 0.6667, 0.6667, 0.4631], ["N", 0.8333, 1.0, 0.4631], ["N", 0.6667, 0.1667, 0.4631], ["N", 0.8333, 0.5, 0.4631], ["N", 0.0, 0.8333, 0.4631], ["N", 1.0, 0.3333, 0.4631], ["Ga", 0.1667, 0.6667, 0.4223], ["Ga", 0.3333, 1.0, 0.4223], ["Ga", 0.1667, 0.1667, 0.4223], ["Ga", 0.3333, 0.5, 0.4223], ["Ga", 0.5, 0.8333, 0.4223], ["Ga", 0.5, 0.3333, 0.4223], ["Ga", 0.6667, 0.6667, 0.4223], ["Ga", 0.8333, 1.0, 0.4223], ["Ga", 0.6667, 0.1667, 0.4223], ["Ga", 0.8333, 0.5, 0.4223], ["Ga", 0.0, 0.8333, 0.4223], ["Ga", 1.0, 0.3333, 0.4223], ["N", 0.0, 0.5, 0.409], ["N", 0.1667, 0.8333, 0.409], ["N", 0.0, 0.0, 0.409], ["N", 0.1667, 0.3333, 0.409], ["N", 0.3333, 0.6667, 0.409], ["N", 0.3333, 0.1667, 0.409], ["N", 0.5, 0.5, 0.409], ["N", 0.6667, 0.8333, 0.409], ["N", 0.5, 0.0, 0.409], ["N", 0.6667, 0.3333, 0.409], ["N", 0.8333, 0.6667, 0.409], ["N", 0.8333, 0.1667, 0.409], ["Ga", 0.0, 0.5, 0.3682], ["Ga", 0.1667, 0.8333, 0.3682], ["Ga", 0.0, 0.0, 0.3682], ["Ga", 0.1667, 0.3333, 0.3682], ["Ga", 0.3333, 0.6667, 0.3682], ["Ga", 0.3333, 0.1667, 0.3682], ["Ga", 0.5, 0.5, 0.3682], ["Ga", 0.6667, 0.8333, 0.3682], ["Ga", 0.5, 0.0, 0.3682], ["Ga", 0.6667, 0.3333, 0.3682], ["Ga", 0.8333, 0.6667, 0.3682], ["Ga", 0.8333, 0.1667, 0.3682], ["N", 0.1667, 0.6667, 0.3549], ["N", 0.3333, 1.0, 0.3549], ["N", 0.1667, 0.1667, 0.3549], ["N", 0.3333, 0.5, 0.3549], ["N", 0.5, 0.8333, 0.3549], ["N", 0.5, 0.3333, 0.3549], ["N", 0.6667, 0.6667, 0.3549], ["N", 0.8333, 1.0, 0.3549], ["N", 0.6667, 0.1667, 0.3549], ["N", 0.8333, 0.5, 0.3549], ["N", 0.0, 0.8333, 0.3549], ["N", 1.0, 0.3333, 0.3549], ["H", 0.3333, 1.0, 0.3336], ["H", 0.1667, 0.1667, 0.3336], ["H", 0.3333, 0.5, 0.3336], ["H", 0.5, 0.8333, 0.3336], ["H", 0.6667, 0.6667, 0.3336], ["H", 0.6667, 0.1667, 0.3336], ["H", 0.8333, 0.5, 0.3336], ["H", 0.0, 0.8333, 0.3336], ["H", 1.0, 0.3333, 0.3336], ["Ga", 0.9945, 0.5029, 0.9977], ["Ga", 0.1652, 0.8315, 0.0069], ["Ga", 0.0129, 0.0084, 0.0001], ["Ga", 0.1679, 0.3389, 0.9987], ["Ga", 0.3307, 0.6696, 0.0], ["Ga", 0.3382, 0.1703, 0.9973], ["Ga", 0.4993, 0.5055, 0.0013], ["Ga", 0.6715, 0.8318, 0.0075], ["Ga", 0.5045, 0.0045, 0.0075], ["Ga", 0.6677, 0.3406, 0.9983], ["Ga", 0.833, 0.6742, 0.9974], ["Ga", 0.8351, 0.1651, 0.9978], ["N", 0.1657, 0.6665, 0.0146], ["N", 0.3345, 0.0003, 0.0135], ["N", 0.1751, 0.1754, 0.0132], ["N", 0.3313, 0.5054, 0.0138], ["N", 0.5034, 0.8354, 0.0133], ["N", 0.4986, 0.3356, 0.013], ["N", 0.6682, 0.6665, 0.0158], ["N", 0.8389, 0.0003, 0.0134], ["N", 0.6707, 0.1718, 0.0128], ["N", 0.8319, 0.5075, 0.0129], ["N", 0.0014, 0.8363, 0.0135], ["N", 0.9981, 0.3349, 0.0122], ["Ga", 0.1655, 0.6641, 0.0551], ["Ga", 0.3328, 0.0018, 0.0556], ["Ga", 0.1688, 0.1691, 0.0537], ["Ga", 0.3326, 0.4995, 0.0541], ["Ga", 0.4988, 0.8315, 0.0558], ["Ga", 0.5, 0.3334, 0.0535], ["Ga", 0.6671, 0.6643, 0.0557], ["Ga", 0.8362, 0.0025, 0.0547], ["Ga", 0.6706, 0.1709, 0.0544], ["Ga", 0.8336, 0.5014, 0.0532], ["Ga", 0.9974, 0.8328, 0.0547], ["Ga", 0.0006, 0.3344, 0.053], ["N", 0.0, 0.5, 0.0675], ["N", 0.1667, 0.8333, 0.0675], ["N", 0.0, 0.0, 0.0675], ["N", 0.1667, 0.3333, 0.0675], ["N", 0.3333, 0.6667, 0.0675], ["N", 0.3333, 0.1667, 0.0675], ["N", 0.5, 0.5, 0.0675], ["N", 0.6667, 0.8333, 0.0675], ["N", 0.5, 0.0, 0.0675], ["N", 0.6667, 0.3333, 0.0675], ["N", 0.8333, 0.6667, 0.0675], ["N", 0.8333, 0.1667, 0.0675], ["Ga", 0.0, 0.5, 0.1082], ["Ga", 0.1667, 0.8333, 0.1082], ["Ga", 0.0, 0.0, 0.1082], ["Ga", 0.1667, 0.3333, 0.1082], ["Ga", 0.3333, 0.6667, 0.1082], ["Ga", 0.3333, 0.1667, 0.1082], ["Ga", 0.5, 0.5, 0.1082], ["Ga", 0.6667, 0.8333, 0.1082], ["Ga", 0.5, 0.0, 0.1082], ["Ga", 0.6667, 0.3333, 0.1082], ["Ga", 0.8333, 0.6667, 0.1082], ["Ga", 0.8333, 0.1667, 0.1082], ["N", 0.1667, 0.6667, 0.1216], ["N", 0.3333, 1.0, 0.1216], ["N", 0.1667, 0.1667, 0.1216], ["N", 0.3333, 0.5, 0.1216], ["N", 0.5, 0.8333, 0.1216], ["N", 0.5, 0.3333, 0.1216], ["N", 0.6667, 0.6667, 0.1216], ["N", 0.8333, 1.0, 0.1216], ["N", 0.6667, 0.1667, 0.1216], ["N", 0.8333, 0.5, 0.1216], ["N", 0.0, 0.8333, 0.1216], ["N", 1.0, 0.3333, 0.1216], ["Ga", 0.1667, 0.6667, 0.1624], ["Ga", 0.3333, 1.0, 0.1624], ["Ga", 0.1667, 0.1667, 0.1624], ["Ga", 0.3333, 0.5, 0.1624], ["Ga", 0.5, 0.8333, 0.1624], ["Ga", 0.5, 0.3333, 0.1624], ["Ga", 0.6667, 0.6667, 0.1624], ["Ga", 0.8333, 1.0, 0.1624], ["Ga", 0.6667, 0.1667, 0.1624], ["Ga", 0.8333, 0.5, 0.1624], ["Ga", 0.0, 0.8333, 0.1624], ["Ga", 1.0, 0.3333, 0.1624], ["N", 0.0, 0.5, 0.1757], ["N", 0.1667, 0.8333, 0.1757], ["N", 0.0, 0.0, 0.1757], ["N", 0.1667, 0.3333, 0.1757], ["N", 0.3333, 0.6667, 0.1757], ["N", 0.3333, 0.1667, 0.1757], ["N", 0.5, 0.5, 0.1757], ["N", 0.6667, 0.8333, 0.1757], ["N", 0.5, 0.0, 0.1757], ["N", 0.6667, 0.3333, 0.1757], ["N", 0.8333, 0.6667, 0.1757], ["N", 0.8333, 0.1667, 0.1757], ["Ga", 0.0, 0.5, 0.2165], ["Ga", 0.1667, 0.8333, 0.2165], ["Ga", 0.0, 0.0, 0.2165], ["Ga", 0.1667, 0.3333, 0.2165], ["Ga", 0.3333, 0.6667, 0.2165], ["Ga", 0.3333, 0.1667, 0.2165], ["Ga", 0.5, 0.5, 0.2165], ["Ga", 0.6667, 0.8333, 0.2165], ["Ga", 0.5, 0.0, 0.2165], ["Ga", 0.6667, 0.3333, 0.2165], ["Ga", 0.8333, 0.6667, 0.2165], ["Ga", 0.8333, 0.1667, 0.2165], ["N", 0.1667, 0.6667, 0.2298], ["N", 0.3333, 1.0, 0.2298], ["N", 0.1667, 0.1667, 0.2298], ["N", 0.3333, 0.5, 0.2298], ["N", 0.5, 0.8333, 0.2298], ["N", 0.5, 0.3333, 0.2298], ["N", 0.6667, 0.6667, 0.2298], ["N", 0.8333, 1.0, 0.2298], ["N", 0.6667, 0.1667, 0.2298], ["N", 0.8333, 0.5, 0.2298], ["N", 0.0, 0.8333, 0.2298], ["N", 1.0, 0.3333, 0.2298], ["H", 0.3333, 1.0, 0.2511], ["H", 0.1667, 0.1667, 0.2511], ["H", 0.3333, 0.5, 0.2511], ["H", 0.5, 0.8333, 0.2511], ["H", 0.6667, 0.6667, 0.2511], ["H", 0.6667, 0.1667, 0.2511], ["H", 0.8333, 0.5, 0.2511], ["H", 0.0, 0.8333, 0.2511], ["H", 1.0, 0.3333, 0.2511], ["N", 0.1504, 0.8075, 0.6261], ["Y", 0.28, 0.0216, 0.7691], ["Y", 0.145, 0.1528, 0.7122], ["O", 0.7937, 0.6687, 0.7786], ["Y", 0.615, 0.1777, 0.8142], ["O", 0.7392, 0.1417, 0.8437], ["N", 0.3945, 0.7396, 0.7617], ["Ti", 0.9955, 0.3755, 0.7023], ["O", 0.972, 0.6795, 0.7229], ["O", 0.8281, 0.2996, 0.8996], ["Y", 0.969, 0.3303, 0.9333], ["O", 0.2689, 0.9939, 0.6782], ["O", 0.4807, 0.5027, 0.7937], ["O", 0.4482, 0.9954, 0.7913], ["Y", 0.7233, 0.0109, 0.707], ["O", 0.7439, 0.3702, 0.7928], ["O", 0.7404, 0.5964, 0.6748], ["N", 0.0193, 0.9964, 0.6266], ["O", 0.1861, 0.3574, 0.9601], ["Ti", 0.9692, 0.7113, 0.7636], ["Y", 0.4661, 0.4205, 0.7068], ["O", 0.4767, 0.4792, 0.6263], ["N", 0.2739, 0.099, 0.8991], ["N", 0.1924, 0.8215, 0.9167], ["Y", 0.6619, 0.5006, 0.8112], ["O", 0.2723, 0.312, 0.8513], ["Y", 0.4555, 0.3519, 0.8748], ["O", 0.0498, 0.0258, 0.963], ["O", 0.3517, 0.6838, 0.8503], ["Y", 0.9842, 0.1484, 0.6463], ["O", 0.5575, 0.9966, 0.9082], ["Y", 0.4483, 0.0877, 0.7087], ["O", 0.7381, 0.9084, 0.8577], ["N", 0.044, 0.6116, 0.7827], ["Y", 0.4594, 0.2922, 0.6459], ["O", 0.8347, 0.1318, 0.9612], ["Y", 0.034, 0.7197, 0.8242], ["O", 0.1899, 0.4571, 0.793], ["O", 0.0119, 0.818, 0.6735], ["Y", 0.7457, 0.0805, 0.8857], ["N", 0.3976, 0.6951, 0.6281], ["O", 0.807, 0.7199, 0.962], ["N", 0.9472, 0.0499, 0.8151], ["Y", 0.9033, 0.6286, 0.645], ["O", 0.4135, 0.4007, 0.9175], ["Ti", 0.5403, 0.9227, 0.771], ["O", 0.654, 0.8592, 0.7932], ["O", 0.0613, 0.1968, 0.7523], ["Y", 0.356, 0.5205, 0.8303], ["O", 0.8509, 0.33, 0.7299], ["Y", 0.397, 0.0271, 0.9251], ["Y", 0.9269, 0.9803, 0.7685], ["Y", 0.1527, 0.0967, 0.834], ["O", 0.7519, 0.1213, 0.7886], ["O", 0.0183, 0.9461, 0.7267], ["O", 0.5593, 0.0071, 0.6797], ["Y", 0.6586, 0.511, 0.9395], ["O", 0.4649, 0.6043, 0.6835], ["O", 0.761, 0.8874, 0.6764], ["Ti", 0.1459, 0.9559, 0.6431], ["O", 0.2924, 0.1773, 0.7993], ["O", 0.3431, 0.1381, 0.9604], ["Y", 0.9054, 0.3353, 0.7733], ["O", 0.1373, 0.327, 0.6232], ["O", 0.3227, 0.7033, 0.9627], ["O", 0.8266, 0.6318, 0.8401], ["N", 0.7919, 0.6989, 0.6208], ["O", 0.9066, 0.4268, 0.6767], ["Y", 0.8736, 0.9499, 0.9384], ["O", 0.2288, 0.7307, 0.6866], ["Y", 0.8112, 0.4333, 0.8691], ["O", 0.9391, 0.1881, 0.6922], ["Y", 0.5896, 0.6637, 0.7609], ["O", 0.5476, 0.5536, 0.8521], ["O", 0.6619, 0.3501, 0.9613], ["O", 0.2586, 0.8975, 0.731], ["Y", 0.6363, 0.7006, 0.6482], ["O", 0.2944, 0.2919, 0.6746], ["Ti", 0.7705, 0.0019, 0.8216], ["O", 0.9842, 0.145, 0.9155], ["Ti", 0.1182, 0.9147, 0.8932], ["O", 0.1713, 0.4487, 0.6888], ["Ti", 0.1431, 0.8194, 0.7013], ["N", 0.1377, 0.887, 0.8561], ["O", 0.5177, 0.0364, 0.6235], ["Y", 0.7658, 0.4552, 0.7076], ["N", 0.001, 0.5305, 0.9599], ["Y", 0.8312, 0.7769, 0.7051], ["O", 0.0235, 0.5632, 0.8546], ["O", 0.6735, 0.3501, 0.625], ["Ti", 0.1579, 0.6634, 0.9405], ["Y", 0.3268, 0.6337, 0.7136], ["O", 0.5753, 0.0216, 0.7382], ["O", 0.7375, 0.8687, 0.7375], ["Y", 0.209, 0.1945, 0.9327], ["Y", 0.211, 0.6918, 0.8768], ["O", 0.3068, 0.1184, 0.6233], ["O", 0.8272, 0.1633, 0.624], ["N", 0.0636, 0.8762, 0.7841], ["N", 0.3391, 0.2074, 0.7362], ["Y", 0.3689, 0.8582, 0.6486], ["O", 0.5137, 0.5578, 0.9651], ["N", 0.5736, 0.2892, 0.6864], ["O", 0.1247, 0.5051, 0.7381], ["N", 0.1728, 0.5471, 0.9153], ["Y", 0.2831, 0.3301, 0.7699], ["Y", 0.7499, 0.7216, 0.8692], ["Y", 0.2969, 0.4841, 0.6498], ["O", 0.7069, 0.522, 0.8954], ["O", 0.9229, 0.8588, 0.902], ["O", 0.3891, 0.5029, 0.739], ["Y", 0.6833, 0.1923, 0.6502], ["Ti", 0.2017, 0.5983, 0.7709], ["O", 0.6034, 0.3228, 0.8457], ["Y", 0.3508, 0.5388, 0.9365], ["O", 0.6661, 0.566, 0.7285]]}, "structure_after_r2scan": {"lattice_angstrom": [[9.567, 5.524, 0.0], [-9.567, 5.524, 0.0], [0.0, 0.0, 47.985]], "sites_fractional": [["Ga", 0.0026, 0.4997, 0.5771], ["Ga", 0.1625, 0.8271, 0.5862], ["Ga", 0.0013, 0.9943, 0.588], ["Ga", 0.1647, 0.3313, 0.5837], ["Ga", 0.3458, 0.6709, 0.5891], ["Ga", 0.3244, 0.1528, 0.5848], ["Ga", 0.4946, 0.4941, 0.5864], ["Ga", 0.6673, 0.8274, 0.5806], ["Ga", 0.5025, 0.0047, 0.5855], ["Ga", 0.6672, 0.3342, 0.5864], ["Ga", 0.8271, 0.6741, 0.5845], ["Ga", 0.8301, 0.1635, 0.5859], ["N", 0.1736, 0.6649, 0.572], ["N", 0.3311, 0.9919, 0.571], ["N", 0.1642, 0.164, 0.5715], ["N", 0.3322, 0.4995, 0.572], ["N", 0.5044, 0.8384, 0.5715], ["N", 0.4961, 0.327, 0.5729], ["N", 0.6546, 0.6572, 0.5691], ["N", 0.835, 0.9982, 0.5725], ["N", 0.6694, 0.1703, 0.5716], ["N", 0.8342, 0.5032, 0.5722], ["N", 0.0003, 0.8327, 0.5706], ["N", 0.9953, 0.3285, 0.5705], ["Ga", 0.1707, 0.6695, 0.5308], ["Ga", 0.3331, 0.999, 0.531], ["Ga", 0.1663, 0.1656, 0.5312], ["Ga", 0.3341, 0.501, 0.5316], ["Ga", 0.4996, 0.8342, 0.5309], ["Ga", 0.4988, 0.3325, 0.5317], ["Ga", 0.6644, 0.6645, 0.5295], ["Ga", 0.835, 0.0004, 0.5311], ["Ga", 0.6667, 0.167, 0.5312], ["Ga", 0.8314, 0.5005, 0.5305], ["Ga", 0.0009, 0.8343, 0.531], ["Ga", 0.9994, 0.3308, 0.5298], ["N", 0.0, 0.5, 0.5173], ["N", 0.1667, 0.8333, 0.5173], ["N", 0.0, 0.0, 0.5173], ["N", 0.1667, 0.3333, 0.5173], ["N", 0.3333, 0.6667, 0.5173], ["N", 0.3333, 0.1667, 0.5173], ["N", 0.5, 0.5, 0.5173], ["N", 0.6667, 0.8333, 0.5173], ["N", 0.5, 0.0, 0.5173], ["N", 0.6667, 0.3333, 0.5173], ["N", 0.8333, 0.6667, 0.5173], ["N", 0.8333, 0.1667, 0.5173], ["Ga", 0.0, 0.5, 0.4765], ["Ga", 0.1667, 0.8333, 0.4765], ["Ga", 0.0, 0.0, 0.4765], ["Ga", 0.1667, 0.3333, 0.4765], ["Ga", 0.3333, 0.6667, 0.4765], ["Ga", 0.3333, 0.1667, 0.4765], ["Ga", 0.5, 0.5, 0.4765], ["Ga", 0.6667, 0.8333, 0.4765], ["Ga", 0.5, 0.0, 0.4765], ["Ga", 0.6667, 0.3333, 0.4765], ["Ga", 0.8333, 0.6667, 0.4765], ["Ga", 0.8333, 0.1667, 0.4765], ["N", 0.1667, 0.6667, 0.4631], ["N", 0.3333, 1.0, 0.4631], ["N", 0.1667, 0.1667, 0.4631], ["N", 0.3333, 0.5, 0.4631], ["N", 0.5, 0.8333, 0.4631], ["N", 0.5, 0.3333, 0.4631], ["N", 0.6667, 0.6667, 0.4631], ["N", 0.8333, 1.0, 0.4631], ["N", 0.6667, 0.1667, 0.4631], ["N", 0.8333, 0.5, 0.4631], ["N", 0.0, 0.8333, 0.4631], ["N", 1.0, 0.3333, 0.4631], ["Ga", 0.1667, 0.6667, 0.4223], ["Ga", 0.3333, 1.0, 0.4223], ["Ga", 0.1667, 0.1667, 0.4223], ["Ga", 0.3333, 0.5, 0.4223], ["Ga", 0.5, 0.8333, 0.4223], ["Ga", 0.5, 0.3333, 0.4223], ["Ga", 0.6667, 0.6667, 0.4223], ["Ga", 0.8333, 1.0, 0.4223], ["Ga", 0.6667, 0.1667, 0.4223], ["Ga", 0.8333, 0.5, 0.4223], ["Ga", 0.0, 0.8333, 0.4223], ["Ga", 1.0, 0.3333, 0.4223], ["N", 0.0, 0.5, 0.409], ["N", 0.1667, 0.8333, 0.409], ["N", 0.0, 0.0, 0.409], ["N", 0.1667, 0.3333, 0.409], ["N", 0.3333, 0.6667, 0.409], ["N", 0.3333, 0.1667, 0.409], ["N", 0.5, 0.5, 0.409], ["N", 0.6667, 0.8333, 0.409], ["N", 0.5, 0.0, 0.409], ["N", 0.6667, 0.3333, 0.409], ["N", 0.8333, 0.6667, 0.409], ["N", 0.8333, 0.1667, 0.409], ["Ga", 0.0, 0.5, 0.3682], ["Ga", 0.1667, 0.8333, 0.3682], ["Ga", 0.0, 0.0, 0.3682], ["Ga", 0.1667, 0.3333, 0.3682], ["Ga", 0.3333, 0.6667, 0.3682], ["Ga", 0.3333, 0.1667, 0.3682], ["Ga", 0.5, 0.5, 0.3682], ["Ga", 0.6667, 0.8333, 0.3682], ["Ga", 0.5, 0.0, 0.3682], ["Ga", 0.6667, 0.3333, 0.3682], ["Ga", 0.8333, 0.6667, 0.3682], ["Ga", 0.8333, 0.1667, 0.3682], ["N", 0.1667, 0.6667, 0.3549], ["N", 0.3333, 1.0, 0.3549], ["N", 0.1667, 0.1667, 0.3549], ["N", 0.3333, 0.5, 0.3549], ["N", 0.5, 0.8333, 0.3549], ["N", 0.5, 0.3333, 0.3549], ["N", 0.6667, 0.6667, 0.3549], ["N", 0.8333, 1.0, 0.3549], ["N", 0.6667, 0.1667, 0.3549], ["N", 0.8333, 0.5, 0.3549], ["N", 0.0, 0.8333, 0.3549], ["N", 1.0, 0.3333, 0.3549], ["H", 0.3333, 1.0, 0.3336], ["H", 0.1667, 0.1667, 0.3336], ["H", 0.3333, 0.5, 0.3336], ["H", 0.5, 0.8333, 0.3336], ["H", 0.6667, 0.6667, 0.3336], ["H", 0.6667, 0.1667, 0.3336], ["H", 0.8333, 0.5, 0.3336], ["H", 0.0, 0.8333, 0.3336], ["H", 1.0, 0.3333, 0.3336], ["Ga", 0.9935, 0.5011, 0.9968], ["Ga", 0.1651, 0.8312, 0.006], ["Ga", 0.0127, 0.0072, 0.9997], ["Ga", 0.1676, 0.3374, 0.9984], ["Ga", 0.3301, 0.669, 0.9994], ["Ga", 0.3382, 0.1688, 0.9968], ["Ga", 0.4994, 0.5056, 0.0007], ["Ga", 0.6716, 0.8303, 0.0061], ["Ga", 0.5046, 0.0044, 0.0064], ["Ga", 0.6674, 0.3409, 0.9976], ["Ga", 0.8327, 0.6742, 0.9971], ["Ga", 0.8346, 0.1634, 0.9971], ["N", 0.1654, 0.6658, 0.0142], ["N", 0.3347, 0.9998, 0.0136], ["N", 0.1753, 0.1742, 0.013], ["N", 0.3313, 0.5051, 0.0134], ["N", 0.5034, 0.835, 0.0129], ["N", 0.4982, 0.3353, 0.0127], ["N", 0.6679, 0.6657, 0.0156], ["N", 0.8387, 0.9993, 0.0132], ["N", 0.6707, 0.1719, 0.0124], ["N", 0.8322, 0.5072, 0.0126], ["N", 0.0014, 0.8357, 0.0134], ["N", 0.9977, 0.3331, 0.0119], ["Ga", 0.1654, 0.6641, 0.0546], ["Ga", 0.3328, 0.0016, 0.0552], ["Ga", 0.1688, 0.1691, 0.0533], ["Ga", 0.3325, 0.4995, 0.0537], ["Ga", 0.4991, 0.8316, 0.0551], ["Ga", 0.4999, 0.3335, 0.0531], ["Ga", 0.667, 0.6644, 0.0553], ["Ga", 0.8359, 0.0021, 0.0543], ["Ga", 0.6704, 0.1709, 0.0539], ["Ga", 0.8335, 0.5015, 0.0528], ["Ga", 0.9976, 0.8328, 0.0543], ["Ga", 0.0004, 0.3341, 0.0527], ["N", 0.0, 0.5, 0.0675], ["N", 0.1667, 0.8333, 0.0675], ["N", 0.0, 0.0, 0.0675], ["N", 0.1667, 0.3333, 0.0675], ["N", 0.3333, 0.6667, 0.0675], ["N", 0.3333, 0.1667, 0.0675], ["N", 0.5, 0.5, 0.0675], ["N", 0.6667, 0.8333, 0.0675], ["N", 0.5, 0.0, 0.0675], ["N", 0.6667, 0.3333, 0.0675], ["N", 0.8333, 0.6667, 0.0675], ["N", 0.8333, 0.1667, 0.0675], ["Ga", 0.0, 0.5, 0.1082], ["Ga", 0.1667, 0.8333, 0.1082], ["Ga", 0.0, 0.0, 0.1082], ["Ga", 0.1667, 0.3333, 0.1082], ["Ga", 0.3333, 0.6667, 0.1082], ["Ga", 0.3333, 0.1667, 0.1082], ["Ga", 0.5, 0.5, 0.1082], ["Ga", 0.6667, 0.8333, 0.1082], ["Ga", 0.5, 0.0, 0.1082], ["Ga", 0.6667, 0.3333, 0.1082], ["Ga", 0.8333, 0.6667, 0.1082], ["Ga", 0.8333, 0.1667, 0.1082], ["N", 0.1667, 0.6667, 0.1216], ["N", 0.3333, 1.0, 0.1216], ["N", 0.1667, 0.1667, 0.1216], ["N", 0.3333, 0.5, 0.1216], ["N", 0.5, 0.8333, 0.1216], ["N", 0.5, 0.3333, 0.1216], ["N", 0.6667, 0.6667, 0.1216], ["N", 0.8333, 1.0, 0.1216], ["N", 0.6667, 0.1667, 0.1216], ["N", 0.8333, 0.5, 0.1216], ["N", 0.0, 0.8333, 0.1216], ["N", 1.0, 0.3333, 0.1216], ["Ga", 0.1667, 0.6667, 0.1624], ["Ga", 0.3333, 1.0, 0.1624], ["Ga", 0.1667, 0.1667, 0.1624], ["Ga", 0.3333, 0.5, 0.1624], ["Ga", 0.5, 0.8333, 0.1624], ["Ga", 0.5, 0.3333, 0.1624], ["Ga", 0.6667, 0.6667, 0.1624], ["Ga", 0.8333, 1.0, 0.1624], ["Ga", 0.6667, 0.1667, 0.1624], ["Ga", 0.8333, 0.5, 0.1624], ["Ga", 0.0, 0.8333, 0.1624], ["Ga", 1.0, 0.3333, 0.1624], ["N", 0.0, 0.5, 0.1757], ["N", 0.1667, 0.8333, 0.1757], ["N", 0.0, 0.0, 0.1757], ["N", 0.1667, 0.3333, 0.1757], ["N", 0.3333, 0.6667, 0.1757], ["N", 0.3333, 0.1667, 0.1757], ["N", 0.5, 0.5, 0.1757], ["N", 0.6667, 0.8333, 0.1757], ["N", 0.5, 0.0, 0.1757], ["N", 0.6667, 0.3333, 0.1757], ["N", 0.8333, 0.6667, 0.1757], ["N", 0.8333, 0.1667, 0.1757], ["Ga", 0.0, 0.5, 0.2165], ["Ga", 0.1667, 0.8333, 0.2165], ["Ga", 0.0, 0.0, 0.2165], ["Ga", 0.1667, 0.3333, 0.2165], ["Ga", 0.3333, 0.6667, 0.2165], ["Ga", 0.3333, 0.1667, 0.2165], ["Ga", 0.5, 0.5, 0.2165], ["Ga", 0.6667, 0.8333, 0.2165], ["Ga", 0.5, 0.0, 0.2165], ["Ga", 0.6667, 0.3333, 0.2165], ["Ga", 0.8333, 0.6667, 0.2165], ["Ga", 0.8333, 0.1667, 0.2165], ["N", 0.1667, 0.6667, 0.2298], ["N", 0.3333, 1.0, 0.2298], ["N", 0.1667, 0.1667, 0.2298], ["N", 0.3333, 0.5, 0.2298], ["N", 0.5, 0.8333, 0.2298], ["N", 0.5, 0.3333, 0.2298], ["N", 0.6667, 0.6667, 0.2298], ["N", 0.8333, 1.0, 0.2298], ["N", 0.6667, 0.1667, 0.2298], ["N", 0.8333, 0.5, 0.2298], ["N", 0.0, 0.8333, 0.2298], ["N", 1.0, 0.3333, 0.2298], ["H", 0.3333, 1.0, 0.2511], ["H", 0.1667, 0.1667, 0.2511], ["H", 0.3333, 0.5, 0.2511], ["H", 0.5, 0.8333, 0.2511], ["H", 0.6667, 0.6667, 0.2511], ["H", 0.6667, 0.1667, 0.2511], ["H", 0.8333, 0.5, 0.2511], ["H", 0.0, 0.8333, 0.2511], ["H", 1.0, 0.3333, 0.2511], ["N", 0.1455, 0.8045, 0.6252], ["Y", 0.2688, 0.0035, 0.7689], ["Y", 0.1308, 0.1292, 0.7128], ["O", 0.7824, 0.6517, 0.7766], ["Y", 0.5963, 0.1586, 0.8147], ["O", 0.7279, 0.1286, 0.8436], ["N", 0.3771, 0.7187, 0.7614], ["Ti", 0.984, 0.3588, 0.7027], ["O", 0.9619, 0.6589, 0.7215], ["O", 0.8255, 0.2878, 0.8986], ["Y", 0.9656, 0.3214, 0.9322], ["O", 0.2627, 0.9832, 0.6778], ["O", 0.4705, 0.4849, 0.7928], ["O", 0.4332, 0.9763, 0.7912], ["Y", 0.7163, 0.9987, 0.708], ["O", 0.7197, 0.3477, 0.7917], ["O", 0.7329, 0.5854, 0.6738], ["N", 0.0214, 0.0037, 0.6269], ["O", 0.1857, 0.3523, 0.9601], ["Ti", 0.9592, 0.6917, 0.7626], ["Y", 0.4481, 0.4003, 0.7068], ["O", 0.4709, 0.4734, 0.6254], ["N", 0.2664, 0.088, 0.8988], ["N", 0.185, 0.8104, 0.9157], ["Y", 0.6523, 0.4865, 0.8108], ["O", 0.2708, 0.304, 0.8504], ["Y", 0.4542, 0.3481, 0.8744], ["O", 0.0504, 0.0212, 0.9627], ["O", 0.3418, 0.6744, 0.8482], ["Y", 0.0, 0.1652, 0.6473], ["O", 0.5462, 0.9853, 0.9074], ["Y", 0.4404, 0.0752, 0.709], ["O", 0.7267, 0.8953, 0.8579], ["N", 0.0266, 0.5856, 0.7818], ["Y", 0.4528, 0.286, 0.6458], ["O", 0.829, 0.1244, 0.9606], ["Y", 0.0294, 0.7077, 0.8235], ["O", 0.1813, 0.4368, 0.7928], ["O", 0.0043, 0.8102, 0.6727], ["Y", 0.7346, 0.067, 0.8849], ["N", 0.3981, 0.6966, 0.627], ["O", 0.8046, 0.7222, 0.962], ["N", 0.9355, 0.0317, 0.815], ["Y", 0.8929, 0.622, 0.6446], ["O", 0.4121, 0.3978, 0.9173], ["Ti", 0.5233, 0.9002, 0.7714], ["O", 0.6445, 0.8441, 0.7927], ["O", 0.0513, 0.1703, 0.7523], ["Y", 0.3502, 0.5101, 0.8293], ["O", 0.8322, 0.3078, 0.7296], ["Y", 0.3878, 0.0156, 0.9248], ["Y", 0.9148, 0.9553, 0.7693], ["Y", 0.1442, 0.0873, 0.8347], ["O", 0.7374, 0.1069, 0.7896], ["O", 0.0105, 0.9221, 0.7271], ["O", 0.5563, 0.001, 0.6795], ["Y", 0.6575, 0.5123, 0.9386], ["O", 0.4528, 0.5904, 0.6832], ["O", 0.7472, 0.87, 0.6779], ["Ti", 0.1393, 0.9497, 0.6434], ["O", 0.2773, 0.156, 0.7991], ["O", 0.343, 0.1312, 0.9602], ["Y", 0.8832, 0.3165, 0.7736], ["O", 0.1374, 0.3365, 0.6212], ["O", 0.3212, 0.7, 0.962], ["O", 0.8215, 0.6186, 0.8388], ["N", 0.7859, 0.7006, 0.6202], ["O", 0.8879, 0.4008, 0.6764], ["Y", 0.8733, 0.9458, 0.9383], ["O", 0.2213, 0.7204, 0.6854], ["Y", 0.8064, 0.4229, 0.8686], ["O", 0.9356, 0.1731, 0.6931], ["Y", 0.5777, 0.6456, 0.7601], ["O", 0.5452, 0.5463, 0.8506], ["O", 0.6578, 0.3516, 0.9607], ["O", 0.2513, 0.8838, 0.7302], ["Y", 0.6295, 0.6928, 0.6494], ["O", 0.2765, 0.2776, 0.6727], ["Ti", 0.7596, 0.988, 0.8213], ["O", 0.9901, 0.1414, 0.9155], ["Ti", 0.1092, 0.905, 0.8929], ["O", 0.1544, 0.4396, 0.686], ["Ti", 0.1337, 0.806, 0.7011], ["N", 0.1253, 0.8749, 0.8559], ["O", 0.5175, 0.0338, 0.6234], ["Y", 0.7529, 0.4385, 0.7075], ["N", 0.9961, 0.5202, 0.9589], ["Y", 0.8204, 0.7606, 0.7056], ["O", 0.0178, 0.5508, 0.8542], ["O", 0.6736, 0.3481, 0.6248], ["Ti", 0.1538, 0.6547, 0.9399], ["Y", 0.3115, 0.6167, 0.7132], ["O", 0.5599, 0.9968, 0.7383], ["O", 0.7292, 0.8516, 0.7374], ["Y", 0.2088, 0.1895, 0.9324], ["Y", 0.206, 0.6811, 0.876], ["O", 0.305, 0.1115, 0.6227], ["O", 0.8323, 0.165, 0.6246], ["N", 0.0539, 0.8532, 0.7834], ["N", 0.3296, 0.191, 0.7351], ["Y", 0.3683, 0.8575, 0.6492], ["O", 0.515, 0.5607, 0.9647], ["N", 0.5629, 0.276, 0.6854], ["O", 0.1099, 0.4805, 0.7372], ["N", 0.1703, 0.5395, 0.9147], ["Y", 0.272, 0.311, 0.7699], ["Y", 0.7493, 0.7139, 0.8679], ["Y", 0.2944, 0.4853, 0.6491], ["O", 0.701, 0.5138, 0.8945], ["O", 0.9136, 0.8502, 0.9019], ["O", 0.3733, 0.4849, 0.7384], ["Y", 0.6832, 0.1907, 0.6514], ["Ti", 0.1864, 0.5735, 0.7706], ["O", 0.597, 0.3124, 0.8458], ["Y", 0.3473, 0.5327, 0.9366], ["O", 0.6507, 0.5487, 0.7269]]}, "definitions": "The barrier for holes is the channel's valence edge less the insulator's, and that for electrons is the insulator's conduction edge less the channel's. By our own rule, the glass's valence edge passes over one filled level for every 20 anions, which in oxides usually puts it 0.2 to 0.7 eV under the highest, and with nitrogen can put it further. Its conduction edge passes over up to as many empty levels that are spread over fewer than ten atoms.", "run_times": ["r²SCAN and HSE06 on the channel's crystal (4 atoms): 11 s on 16 vCPUs (Intel Xeon).", "melt, quench and vibrations of the glass with PET-MAD, 6 runs (98 atoms): 692 to 1,966 s each on 4 vCPUs (AMD EPYC, Intel Xeon).", "r²SCAN relaxation of the glass in the DFT code, 6 runs (98 atoms): 188 to 644 s each on 16 vCPUs (Intel Xeon).", "levels of the glass in the DFT code, once with HSE06 and twice with dielectric-dependent PBE0, 6 runs (98 atoms): 347 to 699 s each on 16 vCPUs (Intel Xeon).", "melt and quench of the insulator on the channel with PET-MAD, 10 runs (284 atoms): 998 to 2,232 s each on 16 vCPUs (AMD EPYC).", "r²SCAN relaxation of the stack in the DFT code, 10 runs (374 atoms): 447 to 1,255 s each on 16 vCPUs (Intel Xeon)."]}